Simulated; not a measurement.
{"formula": "YCo3Si7", "space_group": "R-3c", "property": "Bader charges", "method": {"name": "r²SCAN, with Bader's analysis of the density", "program": "our DFT code", "known_error": "In our tests on over 100 crystals, our DFT code's and VASP's mean charges of an element differed by 0.01 e in the median, and by about 0.3 e at most, in perchlorates, where our DFT code's match a calculation with all the electrons."}, "notes": ["Sites are numbered by element in the order of the structure's list, and are given only where an element's atoms differ by 0.05 e or more.", "A Bader charge is not an oxidation state: in a salt it's usually smaller, and in an alloy it also counts how the atoms share the space.", "Our own script averages the atoms' charges, and gives any maximum of the density on a bond between two like atoms of a non-metal or metalloid to those atoms.", "Electrons between the atoms, as in an electride, count as an atom's unless the density has a maximum there.", "The remaining notes are on the crystal's structure and ground state.", "r²SCAN puts the magnetic metals Cr, Fe and Co too low in energy beside many of their compounds, so one that has been made can seem unstable, most of all where that element is among its competing phases."], "values": {"mean_charges_e": {"Y": 1.69, "Co": -0.76, "Si": 0.08}, "charges_of_unlike_sites_e": {"Si1": 0.32, "Si2": 0.05}, "mean_basin_volumes_Å3": {"Y": 13.0, "Co": 13.0, "Si": 13.4}}, "structure": {"cell": {"a": 7.295, "c": 18.954}, "sites": [["Y", "6b", 0, 0, 0], ["Co", "18e", 0.3199, 0, 0.25], ["Si", "6a", 0, 0, 0.25], ["Si", "36f", 0.0116, 0.2083, 0.1372]], "relaxed_in": "r²SCAN", "starting_structure": "a guess, made by putting other elements into a known structure and scaling its cell"}, "ground_state": {"method": "r²SCAN", "program": "our DFT code", "energy_above_hull_meV_per_atom": 56, "magnetic_order": "none"}, "run_times": {"this_property": ["Our DFT code, r²SCAN single point with Bader charges (22 atoms, 7×7×7 k-mesh): 19 s on 16 vCPUs (AMD EPYC)."]}}